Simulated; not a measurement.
{"formula": "C16H12ClNO2S", "space_group": "Cc", "property": "electric field gradients and quadrupole couplings", "method": {"name": "r²SCAN+rVV10", "program": "dft", "known_error": "In our tests on 74 crystals, 83 quadrupole couplings of various elements lay typically 10% from the measured ones, and within 25% four times in five, though small ones can be far off."}, "notes": ["The gradients are for atoms at rest. Vzz is the tensor's principal value of largest size. A coupling is the size of eQVzz/h, for the isotope's tabulated quadrupole moment Q (Stone, IAEA, INDC(NDS)-0833, 2021). A site's number counts its element's sites in the structure's order.", "Our tests had no ²H, and no ¹⁴N in a molecule. Where water or a CH₃, NH₃ or NH₄ group turns, a measured coupling is an average, and can be far smaller."], "caution": "The crystal's structure or ground state is in some doubt; see the notes after the results.", "structure": {"cell": {"a": 23.927, "b": 4.102, "c": 13.991, "beta": 89.79}, "sites": [["C", "4a", 0, 0.0142, 0], ["C", "4a", 0.005, 0.2313, 0.6564], ["C", "4a", 0.0295, 0.1648, 0.5676], ["C", "4a", 0.0352, 0.425, 0.7273], ["C", "4a", 0.0866, 0.2821, 0.5441], ["C", "4a", 0.0927, 0.4434, 0.2017], ["C", "4a", 0.1156, 0.4758, 0.6141], ["C", "4a", 0.1661, 0.0946, 0.2833], ["C", "4a", 0.2124, 0.3217, 0.3201], ["C", "4a", 0.2643, 0.144, 0.3462], ["C", "4a", 0.2801, 0.0375, 0.4349], ["C", "4a", 0.3327, 0.1205, 0.9353], ["C", "4a", 0.357, 0.133, 0.8466], ["C", "4a", 0.4221, 0.4409, 0.6095], ["C", "4a", 0.4465, 0.3744, 0.5209], ["C", "4a", 0.4513, 0.3811, 0.1772], ["H", "4a", 0.0193, 0.0671, 0.9316], ["H", "4a", 0.0893, 0.2647, 0.3328], ["H", "4a", 0.1585, 0.0932, 0.8368], ["H", "4a", 0.1786, -0.0214, 0.2166], ["H", "4a", 0.1967, 0.4437, 0.3841], ["H", "4a", 0.2213, 0.4936, 0.7661], ["H", "4a", 0.2546, 0.0791, 0.4978], ["H", "4a", 0.3522, 0.2198, 0.9986], ["H", "4a", 0.3801, 0.355, 0.6252], ["H", "4a", 0.3971, 0.2331, 0.8266], ["H", "4a", 0.4237, 0.2352, 0.468], ["H", "4a", 0.4331, 0.3237, 0.2463], ["O", "4a", 0.0158, 0.4878, 0.8062], ["O", "4a", 0.108, 0.2126, 0.4664], ["N", "4a", 0.113, 0.2601, 0.2719], ["S", "4a", 0.3149, 0.0468, 0.2627], ["Cl", "4a", 0.182, 0.402, 0.0793]], "relaxed_in": "r²SCAN+rVV10", "starting_structure": "a measured one from the Crystallography Open Database"}, "values": {"sites": {"C1": {"Vzz_1e21_V_per_m2": 3.53, "asymmetry": 0.14}, "C2": {"Vzz_1e21_V_per_m2": 2.23, "asymmetry": 0.5}, "C3": {"Vzz_1e21_V_per_m2": 2.82, "asymmetry": 0.36}, "C4": {"Vzz_1e21_V_per_m2": 4.42, "asymmetry": 0.25}, "C5": {"Vzz_1e21_V_per_m2": 3.79, "asymmetry": 0.17}, "C6": {"Vzz_1e21_V_per_m2": 2.36, "asymmetry": 0.77}, "C7": {"Vzz_1e21_V_per_m2": 3.74, "asymmetry": 0.08}, "C8": {"Vzz_1e21_V_per_m2": 3.33, "asymmetry": 0.42}, "C9": {"Vzz_1e21_V_per_m2": -1.18, "asymmetry": 0.78}, "C10": {"Vzz_1e21_V_per_m2": -2.22, "asymmetry": 0.38}, "C11": {"Vzz_1e21_V_per_m2": 1.93, "asymmetry": 0.03}, "C12": {"Vzz_1e21_V_per_m2": 2.14, "asymmetry": 0.04}, "C13": {"Vzz_1e21_V_per_m2": -2.09, "asymmetry": 0.51}, "C14": {"Vzz_1e21_V_per_m2": 3.15, "asymmetry": 0.09}, "C15": {"Vzz_1e21_V_per_m2": 3.66, "asymmetry": 0.04}, "C16": {"Vzz_1e21_V_per_m2": 3.41, "asymmetry": 0.1}, "H1": {"Vzz_1e21_V_per_m2": 2.85, "asymmetry": 0.04, "isotope": "2H", "quadrupole_coupling_size_MHz": 0.197, "highest_NQR_line_MHz": 0.15}, "H2": {"Vzz_1e21_V_per_m2": 3.08, "asymmetry": 0.16, "isotope": "2H", "quadrupole_coupling_size_MHz": 0.213, "highest_NQR_line_MHz": 0.168}, "H3": {"Vzz_1e21_V_per_m2": 2.71, "asymmetry": 0.08, "isotope": "2H", "quadrupole_coupling_size_MHz": 0.187, "highest_NQR_line_MHz": 0.144}, "H4": {"Vzz_1e21_V_per_m2": 2.74, "asymmetry": 0.06, "isotope": "2H", "quadrupole_coupling_size_MHz": 0.189, "highest_NQR_line_MHz": 0.145}, "H5": {"Vzz_1e21_V_per_m2": 2.69, "asymmetry": 0.04, "isotope": "2H", "quadrupole_coupling_size_MHz": 0.186, "highest_NQR_line_MHz": 0.141}, "H6": {"Vzz_1e21_V_per_m2": 2.75, "asymmetry": 0.03, "isotope": "2H", "quadrupole_coupling_size_MHz": 0.19, "highest_NQR_line_MHz": 0.144}, "H7": {"Vzz_1e21_V_per_m2": 2.91, "asymmetry": 0.06, "isotope": "2H", "quadrupole_coupling_size_MHz": 0.201, "highest_NQR_line_MHz": 0.154}, "H8": {"Vzz_1e21_V_per_m2": 2.95, "asymmetry": 0.06, "isotope": "2H", "quadrupole_coupling_size_MHz": 0.204, "highest_NQR_line_MHz": 0.156}, "H9": {"Vzz_1e21_V_per_m2": 2.85, "asymmetry": 0.05, "isotope": "2H", "quadrupole_coupling_size_MHz": 0.197, "highest_NQR_line_MHz": 0.15}, "H10": {"Vzz_1e21_V_per_m2": 2.98, "asymmetry": 0.09, "isotope": "2H", "quadrupole_coupling_size_MHz": 0.206, "highest_NQR_line_MHz": 0.159}, "H11": {"Vzz_1e21_V_per_m2": 2.8, "asymmetry": 0.05, "isotope": "2H", "quadrupole_coupling_size_MHz": 0.194, "highest_NQR_line_MHz": 0.148}, "H12": {"Vzz_1e21_V_per_m2": 2.84, "asymmetry": 0.03, "isotope": "2H", "quadrupole_coupling_size_MHz": 0.197, "highest_NQR_line_MHz": 0.149}, "O1": {"Vzz_1e21_V_per_m2": -17.2, "asymmetry": 0.26, "isotope": "17O", "quadrupole_coupling_size_MHz": 10.7, "highest_NQR_line_MHz": 3.16}, "O2": {"Vzz_1e21_V_per_m2": -17.0, "asymmetry": 0.04, "isotope": "17O", "quadrupole_coupling_size_MHz": 10.6, "highest_NQR_line_MHz": 3.16}, "N": {"Vzz_1e21_V_per_m2": -5.94, "asymmetry": 0.64, "isotope": "14N", "quadrupole_coupling_size_MHz": 2.94, "highest_NQR_line_MHz": 2.68}, "S": {"Vzz_1e21_V_per_m2": 15.7, "asymmetry": 0.53, "isotope": "33S", "quadrupole_coupling_size_MHz": 26.4, "highest_NQR_line_MHz": 13.8}, "Cl": {"Vzz_1e21_V_per_m2": 35.9, "asymmetry": 0.15, "Vzz_axis": "towards a neighbouring C", "isotope": "35Cl", "quadrupole_coupling_size_MHz": 70.8, "highest_NQR_line_MHz": 35.6}}}, "ground_state": {"method": "r²SCAN+rVV10", "program": "dft", "energy_above_hull_meV_per_atom": 259, "magnetic_order": "none"}, "notes_on_the_results": {"notes": ["By Löwdin's projections, Cl's p orbital along the axis of Vzz holds 1.27 electrons, and the two across it 1.93 each on average. These counts move charge from anions to cations, so they compare only between sites with like neighbours, and to about 0.03 electron. In our tests such counts followed large changes of a gradient, but not always those of about 10%.", "The remaining notes are on the crystal's structure and ground state.", "In our tests on crystals of molecules, so narrow a gap in r²SCAN+rVV10 was typically 25 to 40% narrower than HSE06's, which may itself be too narrow."]}, "run_times": {"this_property": ["r²SCAN+rVV10 single point with electric field gradients (66 atoms, 81 k-points): 75 s on 16 vCPUs (Intel Xeon).", "r²SCAN+rVV10 single point (66 atoms, 81 k-points): 85 s on 16 vCPUs (Intel Xeon).", "Together these used 43 vCPU-minutes."]}}